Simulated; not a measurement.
{"formula": "C4H10Cl4MoO2", "space_group": "Cc", "property": "Bader charges", "method": {"name": "r²SCAN+rVV10, with Bader's analysis of the density", "program": "our DFT code", "known_error": "In our tests on over 100 crystals, our DFT code's and VASP's mean charges of an element differed by 0.01 e in the median, and by about 0.3 e at most, in perchlorates, where our DFT code's match a calculation with all the electrons."}, "notes": ["A Bader charge is not an oxidation state: in a salt it's usually smaller, and in an alloy it also counts how the atoms share the space.", "Our own script averages the atoms' charges, and gives any maximum of the density on a bond between two like atoms of a non-metal or metalloid to those atoms.", "The remaining notes are on the crystal's structure and ground state.", "Without a U, the gap in r²SCAN+rVV10 of a compound with moments on an open d shell can be several times too narrow.", "r²SCAN+rVV10 can choose the wrong magnetic order, or give one to a crystal that really has none."], "caution": "The crystal's structure or ground state is in some doubt; see the notes after the results.", "structure": {"cell": {"a": 8.065, "b": 11.205, "c": 11.474, "beta": 89.53}, "sites": [["Mo", "4a", 0.0022, 0.2289, 0.002], ["H", "4a", 0.0103, 0.3126, 0.4976], ["H", "4a", 0.0831, 0.1154, 0.3995], ["H", "4a", 0.1088, 0.2078, 0.5918], ["H", "4a", 0.1075, 0.467, 0.623], ["H", "4a", 0.177, 0.2411, 0.3292], ["H", "4a", 0.2119, 0.3591, 0.713], ["H", "4a", 0.2841, 0.0174, 0.8444], ["H", "4a", 0.3246, 0.48, 0.6479], ["H", "4a", 0.3897, 0.0941, 0.2604], ["H", "4a", 0.4984, 0.0147, 0.3717], ["C", "4a", 0.1243, 0.2629, 0.5137], ["C", "4a", 0.1707, 0.1889, 0.4096], ["C", "4a", 0.2223, 0.4181, 0.6376], ["C", "4a", 0.3796, 0.0513, 0.3455], ["O", "4a", 0.257, 0.3476, 0.5346], ["O", "4a", 0.3331, 0.1392, 0.4316], ["Cl", "4a", 0.1508, 0.0725, 0.081], ["Cl", "4a", 0.238, 0.3389, 0.959], ["Cl", "4a", 0.4485, 0.1752, 0.6797], ["Cl", "4a", 0.4791, 0.3584, 0.3172]], "relaxed_in": "r²SCAN+rVV10", "starting_structure": "a measured one from the Crystallography Open Database"}, "values": {"mean_charges_e": {"Mo": 2.01, "H": 0.08, "C": 0.4, "O": -1.11, "Cl": -0.55}, "mean_basin_volumes_Å3": {"Mo": 12.2, "H": 6.2, "C": 8.3, "O": 10.8, "Cl": 31.8}}, "ground_state": {"method": "r²SCAN+rVV10", "program": "our DFT code", "energy_above_hull_meV_per_atom": 146, "magnetic_order": "ferromagnetic", "kind_of_order_is_decided_in_this_method": false}, "notes_on_the_results": {"notes": ["The remaining notes are on the crystal's structure and ground state.", "The magnetic order is undecided, since the lowest states are too close to rank with confidence."]}, "run_times": {"this_property": ["Our DFT code, r²SCAN+rVV10 single point with Bader charges (42 atoms, 108 k-points, spin-polarised): 1.8 min on 16 vCPUs (Intel Xeon)."]}}